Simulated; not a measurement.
{"series": "CHCCHCHC* → CHCCH* + CHC*, on the clean faces of conductors", "what_changes": "the face", "about": "These values are gathered from the members' own records, and the series may have further members that aren't given here. A pair of members is compared in the methods that have both. The methods disagree on it if two put it in opposite orders, each by more than any stated margin, and it's otherwise too close to tell if one is within that margin. Signs are counted likewise. A percentage is null where the mean size is within the margin. Agreement between methods doesn't show that they're right.", "quantities": [{"quantity": "the reaction's energy, in eV", "methods_and_checks": ["Plane-wave PAW DFT. rev-vdW-DF2 made the structures and vibrations, from starts that learned potentials proposed, and r²SCAN+rVV10, optB88-vdW and RPBE are single points on those structures. optB88-vdW is close kin to rev-vdW-DF2, so their agreement shows little, and RPBE has no dispersion, so it binds large fragments too weakly. A star marks what is adsorbed. Each fragment is alone in its cell on a clean face, where a film that grows is crowded and rough. Energies are electronic, with no zero-point energy unless they say so. Against 9 binding energies of H, O and small molecules on Ru, Rh and Ir, derived from measurements, the mean absolute error was 0.33 eV (29% of the mean size) in rev-vdW-DF2, 0.49 (43%) in r²SCAN+rVV10, 0.33 (29%) in optB88-vdW and 0.29 (25%) in RPBE. In rev-vdW-DF2, all of them were too strong. RPBE's error is mostly that of NH₃ and two alkanes, which it binds too weakly or not at all. In rev-vdW-DF2, 7 differences between them of over 0.2 eV (0.61 on average) were 25% off, and 100% had the right sign. So rev-vdW-DF2 missed our pass mark (0.2 eV and 25%, with differences under 50% off and 85% right in sign). Trends between faces are barely tested. No measured case had a halogen, a precursor or a large ligand, or was on Mo or a compound."], "members": [{"member": "Cu(111)", "rev-vdW-DF2": 1.08, "r²SCAN+rVV10": 0.82, "optB88-vdW": 1.08, "RPBE": 1.22}, {"member": "ε-TaN(10-11)", "rev-vdW-DF2": -0.33, "r²SCAN+rVV10": -0.35, "optB88-vdW": -0.23, "RPBE": -0.15}], "agreement": {"margin": 0.05, "all methods but RPBE": {"on_each_member's_sign": {"agree": 2, "disagree": 0}, "on_each_pair's_order": {"agree": 1, "disagree": 0}}, "all methods": {"on_each_member's_sign": {"agree": 2, "disagree": 0}, "on_each_pair's_order": {"agree": 1, "disagree": 0}}, "r²SCAN+rVV10 against rev-vdW-DF2": {"on_each_member's_sign": {"agree": 2, "disagree": 0}, "on_each_pair's_order": {"agree": 1, "disagree": 0}, "mean_difference": -0.14, "mean_absolute_difference_as_percent_of_the_mean_size": 19.9, "mean_absolute_difference_in_changes_between_members_as_percent_of_their_mean_size": 17.0}, "optB88-vdW against rev-vdW-DF2": {"on_each_member's_sign": {"agree": 2, "disagree": 0}, "on_each_pair's_order": {"agree": 1, "disagree": 0}, "mean_difference": 0.05, "mean_absolute_difference_as_percent_of_the_mean_size": 7.1, "mean_absolute_difference_in_changes_between_members_as_percent_of_their_mean_size": 7.1}, "RPBE against rev-vdW-DF2": {"on_each_member's_sign": {"agree": 2, "disagree": 0}, "on_each_pair's_order": {"agree": 1, "disagree": 0}, "mean_difference": 0.16, "mean_absolute_difference_as_percent_of_the_mean_size": 22.7, "mean_absolute_difference_in_changes_between_members_as_percent_of_their_mean_size": 2.8}}}, {"quantity": "the barrier, as the rise from the reactants to the highest of them, the top and the products, in eV", "methods_and_checks": ["Plane-wave PAW DFT. rev-vdW-DF2 made the structures and vibrations, from starts that learned potentials proposed, and r²SCAN+rVV10, optB88-vdW and RPBE are single points on those structures. optB88-vdW is close kin to rev-vdW-DF2, so their agreement shows little, and RPBE has no dispersion, so it binds large fragments too weakly. A star marks what is adsorbed. Each fragment is alone in its cell on a clean face, where a film that grows is crowded and rough. Energies are electronic, with no zero-point energy unless they say so. Against 15 barriers of small molecules on Ru, Rh, Ir and NiAl, derived from measurements (three are those of functionals that match molecular beams, one of them RPBE), the mean absolute error was 0.41 eV (46% of the mean size) in rev-vdW-DF2, 0.50 (55%) in r²SCAN+rVV10, 0.35 (39%) in optB88-vdW and 0.16 (18%) in RPBE. On average rev-vdW-DF2 put the 7 from the gas 0.56 eV (77%) too low, the 5 splittings on the surface 0.29 eV (31%) too low and the 3 recombinations 0.28 eV (22%) too high. In rev-vdW-DF2, 29 differences between them of over 0.2 eV (0.87 on average) were 58% off, and 86% had the right sign. So rev-vdW-DF2 missed our pass mark (0.2 eV and 25%, with differences under 50% off and 85% right in sign). RPBE met it. Trends between faces are barely tested. No measured case had a halogen, a precursor or a large ligand, or was on Mo or a silicide."], "members": [{"member": "Cu(111)", "rev-vdW-DF2": 1.71, "r²SCAN+rVV10": 1.64, "optB88-vdW": 1.69, "RPBE": 1.86}, {"member": "ε-TaN(10-11)", "rev-vdW-DF2": 1.01, "r²SCAN+rVV10": 1.05, "optB88-vdW": 1.03, "RPBE": 1.11}], "agreement": {"margin": 0.05, "all methods but RPBE": {"on_each_member's_sign": {"agree": 2, "disagree": 0}, "on_each_pair's_order": {"agree": 1, "disagree": 0}}, "all methods": {"on_each_member's_sign": {"agree": 2, "disagree": 0}, "on_each_pair's_order": {"agree": 1, "disagree": 0}}, "r²SCAN+rVV10 against rev-vdW-DF2": {"on_each_member's_sign": {"agree": 2, "disagree": 0}, "on_each_pair's_order": {"agree": 1, "disagree": 0}, "mean_difference": -0.015, "mean_absolute_difference_as_percent_of_the_mean_size": 4.0, "mean_absolute_difference_in_changes_between_members_as_percent_of_their_mean_size": 15.7}, "optB88-vdW against rev-vdW-DF2": {"on_each_member's_sign": {"agree": 2, "disagree": 0}, "on_each_pair's_order": {"agree": 1, "disagree": 0}, "mean_difference": 0.0, "mean_absolute_difference_as_percent_of_the_mean_size": 1.5, "mean_absolute_difference_in_changes_between_members_as_percent_of_their_mean_size": 5.7}, "RPBE against rev-vdW-DF2": {"on_each_member's_sign": {"agree": 2, "disagree": 0}, "on_each_pair's_order": {"agree": 1, "disagree": 0}, "mean_difference": 0.125, "mean_absolute_difference_as_percent_of_the_mean_size": 9.2, "mean_absolute_difference_in_changes_between_members_as_percent_of_their_mean_size": 7.1}}}]}